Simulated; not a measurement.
{"formula": "RbAuNpTe3", "space_group": "Cmcm", "property": "band gap", "method": {"name": "HSE06, without phonons or spin–orbit coupling", "program": "dft", "known_error": "We have no test on such magnets, and in our tests on four magnetic dioxides of actinides HSE06 missed the measured gap by 0.3 eV on average."}, "notes": ["Whether the gap is direct is judged in the zone of the magnetic cell, which is twice as large as the crystal's primitive cell and folds its bands.", "Spin–orbit coupling, which is left out, splits a partly filled f shell, and may change this gap markedly.", "The remaining notes are on the crystal's structure and ground state.", "A partly filled 5f shell has several states in r²SCAN, and a calculation can end in one that is up to 0.1 eV per atom above the lowest, with another gap and another ranking of the magnetic orders.", "The ground state's moments on neptunium are the spins alone, without the orbital moments that spin–orbit coupling brings. The real moments on neptunium, and their order, may be quite different, or they may vanish.", "r²SCAN+rVV10 can choose the wrong magnetic order, or give one to a crystal that really has none."], "caution": "The crystal's structure or ground state is in some doubt; see the notes after the results.", "structure": {"cell": {"a": 4.402, "b": 15.901, "c": 11.378}, "sites": [["Rb", "4c", 0, 0.2467, 0.25], ["Au", "4c", 0, 0.5382, 0.25], ["Np", "4a", 0, 0, 0], ["Te", "4c", 0, 0.9305, 0.25], ["Te", "8f", 0, 0.3686, 0.5478]], "relaxed_in": "r²SCAN+rVV10", "starting_structure": "a calculated one from the Open Quantum Materials Database"}, "values": {"band_gap_eV": 1.04, "gap_type": "indirect", "least_direct_gap_eV": 1.31, "band_gap_with_spin_orbit_eV": null}, "ground_state": {"method": "r²SCAN+rVV10", "program": "dft", "energy_above_hull_meV_per_atom": 0, "band_gap_eV": 0.62, "band_gap_with_spin_orbit_eV": 0.59, "magnetic_order": "antiferromagnetic", "kind_of_order_is_decided_in_this_method": false}, "notes_on_the_results": {"notes": ["HSE06 with spin–orbit coupling isn't set up here for magnets. The change that the coupling makes in r²SCAN+rVV10 would leave a gap of 1.01 eV, but what it does to this partly filled shell there needn't hold in HSE06.", "The remaining notes are on the crystal's structure and ground state.", "The magnetic order is undecided, since the states that were compared may fill their orbitals differently.", "An earlier run with moments ended about 34 meV per atom below the ground state that is given, in a state of the electrons that the final runs didn't find again. So the crystal's energy is probably too high by about that, and the differences between its magnetic orders are in doubt.", "The ground state's band edges weren't searched for again with spin–orbit coupling, so its gap with that may be too wide."]}, "run_times": {"this_property": ["HSE06 single point with band energies, 2 runs (24 atoms, 8 k-points, bands at 6 k-points, spin-polarised): 25 to 50 min each on 32 vCPUs (Intel Xeon).", "PBEsol+U single point, with its SCF unconverged (24 atoms, 4 k-points, spin-polarised): 3.7 min on 4 vCPUs (Intel Xeon).", "PBEsol+U single point, 2 runs (24 atoms, 4 k-points, spin-polarised): 46 s to 17 min each on 4 vCPUs (Intel Xeon).", "PBEsol+U search for the lowest filling of the orbitals (24 atoms, 4 k-points, spin-polarised, light settings): 8.0 min on 4 vCPUs (Intel Xeon).", "Together these used 42 vCPU-hours."]}}